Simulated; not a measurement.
{"formula": "Mg2InCr3S8", "space_group": "R-3m", "property": "altermagnetism and spin splitting", "method": {"name": "r²SCAN", "program": "dft", "known_error": "Its classing of a given order agreed with a second analysis for all 137 antiferromagnets in our tests, so it is as sure as the calculated order and structure."}, "notes": ["The remaining notes are on the crystal's structure and ground state.", "r²SCAN can choose the wrong magnetic order, or give one to a crystal that really has none."], "caution": "The crystal's structure or ground state is in some doubt; see the notes after the results.", "values": {"is_altermagnet": false, "largest_spin_moment_within_a_sphere_μB": 2.79}, "structure": {"cell": {"a": 7.269, "c": 18.119}, "sites": [["Mg", "6c", 0, 0, 0.3748], ["In", "3a", 0, 0, 0], ["Cr", "9d", 0.5, 0, 0.5], ["S", "6c", 0, 0, 0.2376], ["S", "18h", 0.1556, 0.8444, 0.0933]], "relaxed_in": "r²SCAN", "starting_structure": "a calculated one from the Materials Project"}, "ground_state": {"method": "r²SCAN", "program": "dft", "energy_above_hull_meV_per_atom": 18, "magnetic_order": "antiferromagnetic"}, "notes_on_the_results": {"notes": ["In the calculated order, spins are parallel out to 6.29 Å, and opposed in all of the Cr–Cr pairs at 6.39 Å and in none at 7.27 Å. The real crystal's pattern can be another.", "It isn't an altermagnet, since a translation takes one spin's atoms to the other's, which makes the two spins' bands the same at every k-point. None of the orders that were searched is one.", "The remaining notes are on the crystal's structure and ground state.", "Without a U, the gap in r²SCAN of a compound with moments on an open d shell can be several times too narrow."]}}